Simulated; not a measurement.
{"formula": "Na2UO2(BO3)", "space_group": "Cmcm", "property": "refractive index and optical absorption", "method": {"name": "r²SCAN+U by independent particles, moved to HSE06's gap, without excitons, local fields, phonons or spin–orbit coupling", "program": "dft", "known_error": "We have no test on magnets, and in our tests on 54 other crystals with direct gaps over 1.2 eV, it missed the refractive index measured below the gap by 3% on average."}, "notes": ["Spin–orbit coupling, which is left out, splits a partly filled f shell, and may change the gap and this spectrum markedly.", "The onsets share the error of HSE06's gap. We have no test on such magnets, and in our tests on four magnetic dioxides of actinides HSE06 missed the measured gap by 0.3 eV on average.", "Coordinates of k are in the reciprocal axes of the conventional cell.", "The remaining notes are on the crystal's structure and ground state.", "The ground state's moments on uranium are the spins alone, without the orbital moments that spin–orbit coupling brings. The real moments on uranium, and their order, may be quite different, or they may vanish.", "In our tests on UO₂, CeO₂ and CeF₃, the gap in r²SCAN+U was about 1 to 3 eV too narrow (against the measured gaps in Chen and Kaltsoyannis, J. Phys. Chem. C 126, 11426, 2022; Lukens et al., Chemical Science, 2023; and Itoh et al., Journal of Luminescence, 2009).", "With spin–orbit coupling a gap in r²SCAN+U is usually too narrow, so it needn't be nearer the real one than the gap without.", "r²SCAN+U can choose the wrong magnetic order, or give one to a crystal that really has none."], "caution": "Some of these results are doubtful; see the notes after them.", "structure": {"cell": {"a": 9.941, "b": 6.626, "c": 6.972}, "sites": [["Na", "8e", 0.1873, 0, 0], ["U", "4c", 0, 0.356, 0.25], ["B", "4c", 0, 0.802, 0.25], ["O", "4c", 0, 0.0074, 0.25], ["O", "8f", 0, 0.3075, 0.5826], ["O", "8g", 0.1924, 0.3424, 0.25]], "relaxed_in": "r²SCAN+U (U = 1 eV on uranium)", "starting_structure": "a calculated one from the Open Quantum Materials Database"}, "values": {"refractive_index_at_long_wavelengths": 1.75, "electronic_permittivity": 3.06, "refractive_index_at_589_nm": 1.77, "refractive_index_at_589_nm_by_polarisation": {"along a": 1.85, "along b": 1.73, "along c": 1.73}, "birefringence_at_long_wavelengths": 0.123, "birefringence_at_589_nm": 0.124, "abbe_number": 46, "onset_of_direct_absorption_at_1_per_μm_eV": 4.92, "onset_above_band_gap_eV": 1.35, "onset_of_direct_absorption_at_10_per_μm_eV": 6.33, "direct_absorption_at_589_nm_per_μm": 0, "efficiency_of_an_ideal_solar_cell_0.5_μm_thick_by_direct_absorption_percent": 0.1}, "ground_state": {"method": "r²SCAN+U", "program": "dft", "energy_above_hull_meV_per_atom": 0, "magnetic_order": "antiferromagnetic"}, "notes_on_the_results": {"notes": ["Every transition is moved up by 1.46 eV, which makes the least direct gap 3.57 eV, as in HSE06. That is also its band gap.", "The transition across r²SCAN+U's least direct gap, at the zone-boundary point k = (1, 0, 0), is forbidden or nearly so: its Kane energy 2|p|²/m is under 0.01 eV. No transition at that point up to 3.0 eV higher has a mean Kane energy of 1 eV.", "Direct absorption that is under 1 per μm, but can still matter in a thick piece, begins at the least direct gap of 3.57 eV.", "Some polarisation reaches 1 per μm at 3.87 eV, but from 4.03 to 4.90 eV none does, and only at 6.05 eV do they all. By axis, it is first reached at 6.05 eV along a, 4.92 eV along b and 3.87 eV along c. In between, the strongest absorption falls back to 0.00 per μm, at 4.61 eV.", "Up to 11 eV, the mean ε₂, smoothed, has peaks of 0.54 at 5.6 eV, 1.7 at 6.5 eV, 1.7 at 7.7 eV and 5.6 at 10.0 eV.", "In a magnet one shift for all transitions is crude, and those within an ion's own shell, which colour many such crystals, are missing. Local fields, which are strong in a molecule or a molecular ion, would lower the index most along its bonds, and can halve the birefringence. With uranium, spin–orbit coupling could lower the edge by anything from almost nothing to about 1.2 eV, depending on which states form it. If p, d or f levels of uranium form a band edge, spin–orbit coupling mixes them, which can brighten a weak or forbidden transition, though not one that parity forbids, and can shrink the spread between polarisations. r²SCAN+U misplaces the f levels of uranium, so the transitions from or to them are unreliable.", "A weaker band lies below the main absorption, and the onset at 1 per μm may be either's."]}, "run_times": {"this_property": ["HSE06 single point with band energies, 2 runs (18 atoms, 45 k-points, bands at 6 k-points, spin-polarised): 3.2 to 4.1 min each on 16 vCPUs (AMD EPYC).", "PBEsol+U single point, 2 runs (18 atoms, 3×3×3 k-mesh, spin-polarised): 17 to 18 s each on 4 vCPUs (AMD EPYC).", "PBEsol+U search for the lowest filling of the orbitals (18 atoms, 3×3×3 k-mesh, spin-polarised, light settings): 49 s on 4 vCPUs (AMD EPYC).", "r²SCAN+U single point with independent-particle optics, 2 runs (18 atoms, 180 k-points, spin-polarised): 50 s (1 k-point for the optics, 50 empty bands) and 9.1 min (76 empty bands) on 16 vCPUs (AMD EPYC).", "Together these used 4.7 vCPU-hours."]}}